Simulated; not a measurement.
{"material": "KNbO₃/LaScO₃ on SrZr₀.₅Sn₀.₅O₃(001)", "family": "junctions of perovskite oxides", "design": {"substrate": "SrZr0.5Sn0.5O3", "face": "001", "first": "KNbO3", "second": "LaScO3"}, "junction": "KNbO₃/LaScO₃ on SrZr₀.₅Sn₀.₅O₃(001)", "structure": "perovskite", "substrate": "SrZr₀.₅Sn₀.₅O₃", "face": "(001)", "method": {"program": "dft", "version": "0.2.0 for most permittivities and relaxations of superlattices", "settings": "PAW at 520 eV. Each layer is relaxed in r²SCAN as a strained bulk crystal. Its band edges are those of a dielectric-dependent hybrid, which is PBE0 with its share of exact exchange set once to the inverse of the layer's electronic permittivity in r²SCAN. r²SCAN adds the shifts from a finer k-mesh and from spin–orbit coupling. The potentials at the atoms of an r²SCAN superlattice line up the two layers, whose middles are held while the interfaces relax, and the barriers are the mean of its two interfaces'."}, "check_against_measurements": {"summary": "The barrier for holes was compared with five measured junctions (Schafranek et al., 2011; Treske et al., 2015; Baniecki et al., 2017; Kim et al., 2019; Hoffmann et al., 2026), which are too few for a verdict. Two of the five are photoemission values that their authors think 0.3 and 0.4 eV too small, and two more junctions were left out since laboratories disagree. Its mean error was 0.58 eV in a value, more than the measured values' mean size of 0.34 eV, and 0.43 eV in a change between two junctions, which beats predicting no change (0.73 eV) only through one of the five. Two barriers calculated as 1.1 eV were measured as 0.16 and 0.30 eV, and one calculated as −0.54 eV as 0.15 eV. HSE06, which hadn't been chosen beforehand, did better on the same five, with 0.37 eV in a value and 0.16 eV in a change. The barrier for electrons did worse than predicting no change, with a mean error of 1.2 eV on six junctions, whose values were derived from valence offsets and gaps, or from tunnelling fits that their authors call underestimates (Kim et al., 2017 and 2019; Cho et al., 2021). Alloys and the gaps are unchecked.", "properties": {"barrier for holes": {"bar": "missed, with too few cases, an error in a change of 0.43 eV, against a bar of 0.35 and 0.73 for predicting no change, and an error in a value of 0.58 eV, against a bar of 0.17", "least_change_taken_as_resolved": "0.75 eV"}}, "failed": {"barrier for electrons": "an error in a change of 0.83 eV, against a bar of 0.13 and 0.27 for predicting no change"}}, "warnings": "An alloy is one small ordered cell, the interfaces are undoped, and the atoms don't vibrate. Whether a layer could be grown, or would relax its strain, separate or take another structure, is untested. Each bulk layer keeps a centre of inversion, so a ferroelectric is calculated unpolarised. The superlattice's free planes can polarise. In five junctions with a titanate, barring their moves in the plane changed the r²SCAN line-up by up to 0.05 eV. Relaxed in the DFT code's r²SCAN, eleven alloys' lattice constants lay from 0.1% below to 0.8% above the interpolated ones, so an alloy's strains can be out by that much. Two B cations in equal amounts are in rock-salt order, whose gap may be far from a random alloy's. The layers share an AO plane at one interface and a BO₂ plane at the other, and the barriers are the mean of the two. Those planes leave no charge even where the cations' valences differ, so any electron gas is left out.", "definitions": "The barrier for electrons is the second layer's conduction edge less the first's, and that for holes is the first's valence edge less the second's. Of the four methods, the last is the result, and the only one that the check against measurements speaks of. The substrate only sets the lattice in the plane. Strain is positive under tension, against a lattice that in an alloy is interpolated linearly between calculated ones.", "barriers_from_the_first_layer_into_the_second_eV": {"r²SCAN": {"electrons": 2.501, "holes": 0.098}, "HSE06": {"electrons": 2.965, "holes": 0.105}, "dielectric-dependent hybrid": {"electrons": 3.017, "holes": 0.361}, "that hybrid with spin–orbit coupling": {"electrons": 3.058, "holes": 0.347}}, "calculated_alignment": "straddling (type I)", "layers": [{"material": "KNbO₃", "is_an_ordered_model_of_an_alloy": false, "strains_along_the_cell_vectors_in_the_plane_percent": [2.05, 2.05], "principal_strains_in_the_plane_percent": [2.05, 2.05], "strain_along_the_growth_percent": -0.74, "mean_bonds_A": {"Nb–O": 2.021}, "mean_B_O_B_angles_degrees": {"in the plane": 180.0, "across the plane": 180.0}, "electronic_permittivity_r2scan": 5.85, "share_of_exact_exchange": 0.171, "orbitals_of_the_edges_r2scan": {"valence": {"O 2p": 1.0}, "conduction": {"Nb 4d": 1.0}}, "gap_eV": {"r²SCAN": 1.819, "HSE06": 2.684, "dielectric-dependent hybrid": 2.773, "that hybrid with spin–orbit coupling": 2.738}, "structure_before_relaxing_A": {"symbols": ["O", "O", "O", "O", "O", "O", "O", "O", "O", "O", "O", "O", "Nb", "Nb", "Nb", "Nb", "K", "K", "K", "K"], "cell": [[5.768, 0.0, 0.0], [0.0, 5.768, 0.0], [0.0, 0.0, 7.895172]], "positions": [[1.2978, 1.5862, -0.197407], [4.1818, 1.2978, 0.197407], [1.5862, 4.4702, -0.197407], [4.4702, 4.1818, 0.197407], [0.288359, 0.0, 1.973793], [2.595641, 2.884, 1.973793], [1.2978, 1.5862, 4.144994], [4.1818, 1.2978, 3.750179], [1.5862, 4.4702, 4.144994], [4.4702, 4.1818, 3.750179], [-0.288359, 0.0, 5.921379], [3.172359, 2.884, 5.921379], [0.0, 0.0, 0.0], [2.884, 2.884, 0.0], [0.0, 0.0, 3.947586], [2.884, 2.884, 3.947586], [2.884, 0.0, 1.973793], [0.0, 2.884, 1.973793], [2.884, 0.0, 5.921379], [0.0, 2.884, 5.921379]]}, "structure_after_relaxing_A": {"symbols": ["O", "O", "O", "O", "O", "O", "O", "O", "O", "O", "O", "O", "Nb", "Nb", "Nb", "Nb", "K", "K", "K", "K"], "cell": [[5.768, 0.0, 0.0], [0.0, 5.768, 0.0], [0.0, 0.0, 7.9332]], "positions": [[1.442002, 1.441998, 7.933158], [4.326002, 1.442002, 4.2e-05], [1.441998, 4.325998, 7.933158], [4.325998, 4.326002, 4.2e-05], [8e-05, 2.1e-05, 1.9833], [2.88392, 2.884021, 1.9833], [1.442002, 1.441998, 3.966642], [4.326002, 1.442002, 3.966558], [1.441998, 4.325998, 3.966642], [4.325998, 4.326002, 3.966558], [5.76792, -2.1e-05, 5.9499], [2.88408, 2.883979, 5.9499], [0.0, 0.0, 0.0], [2.884, 2.884, 0.0], [0.0, 0.0, 3.9666], [2.884, 2.884, 3.9666], [2.883988, 4.3e-05, 1.9833], [1.2e-05, 2.884043, 1.9833], [2.884012, -4.3e-05, 5.9499], [-1.2e-05, 2.883957, 5.9499]]}}, {"material": "LaScO₃", "is_an_ordered_model_of_an_alloy": false, "strains_along_the_cell_vectors_in_the_plane_percent": [0.61, 0.61], "principal_strains_in_the_plane_percent": [0.61, 0.61], "strain_along_the_growth_percent": -0.6, "mean_bonds_A": {"Sc–O": 2.11}, "mean_B_O_B_angles_degrees": {"in the plane": 149.5, "across the plane": 146.7}, "electronic_permittivity_r2scan": 4.63, "share_of_exact_exchange": 0.216, "orbitals_of_the_edges_r2scan": {"valence": {"O 2p": 0.959, "La 5p": 0.011, "La 5d": 0.02, "La 4f": 0.006}, "conduction": {"O 2p": 0.021, "Sc 3d": 0.629, "La 5d": 0.097, "La 4f": 0.252}}, "gap_eV": {"r²SCAN": 4.417, "HSE06": 5.754, "dielectric-dependent hybrid": 6.15, "that hybrid with spin–orbit coupling": 6.143}, "structure_before_relaxing_A": {"symbols": ["O", "O", "O", "O", "O", "O", "O", "O", "O", "O", "O", "O", "Sc", "Sc", "Sc", "Sc", "La", "La", "La", "La"], "cell": [[5.768, 0.0, 0.0], [0.0, 5.768, 0.0], [0.0, 0.0, 8.077448]], "positions": [[1.2978, 1.5862, -0.201953], [4.1818, 1.2978, 0.201953], [1.5862, 4.4702, -0.201953], [4.4702, 4.1818, 0.201953], [0.288376, 0.0, 2.019362], [2.595624, 2.884, 2.019362], [1.2978, 1.5862, 4.240677], [4.1818, 1.2978, 3.836771], [1.5862, 4.4702, 4.240677], [4.4702, 4.1818, 3.836771], [-0.288376, 0.0, 6.058086], [3.172376, 2.884, 6.058086], [0.0, 0.0, 0.0], [2.884, 2.884, 0.0], [0.0, 0.0, 4.038724], [2.884, 2.884, 4.038724], [2.884, 0.0, 2.019362], [0.0, 2.884, 2.019362], [2.884, 0.0, 6.058086], [0.0, 2.884, 6.058086]]}, "structure_after_relaxing_A": {"symbols": ["O", "O", "O", "O", "O", "O", "O", "O", "O", "O", "O", "O", "Sc", "Sc", "Sc", "Sc", "La", "La", "La", "La"], "cell": [[5.768, 0.0, 0.0], [0.0, 5.768, 0.0], [0.0, 0.0, 8.058162]], "positions": [[1.189597, 1.702349, 7.636661], [4.073597, 1.181651, 0.421502], [1.694403, 4.586349, 7.636661], [4.578403, 4.065651, 0.421502], [0.573478, 0.183687, 2.014541], [2.310522, 3.067687, 2.014541], [1.189597, 1.702349, 4.450583], [4.073597, 1.181651, 3.607579], [1.694403, 4.586349, 4.450583], [4.578403, 4.065651, 3.607579], [5.194522, -0.183687, 6.043622], [3.457478, 2.700313, 6.043622], [0.0, -0.0, 0.0], [2.884, 2.884, 0.0], [-0.0, -0.0, 4.029081], [2.884, 2.884, 4.029081], [2.93648, -0.234984, 2.014541], [-0.05248, 2.649016, 2.014541], [2.83152, 0.234984, 6.043622], [0.05248, 3.118984, 6.043622]]}}], "superlattice": {"thicknesses_A": {"KNbO₃": 21.8, "LaScO₃": 26.2}, "atoms_held": [1, 3, 6, 8, 11, 14, 17, 20, 23, 26, 29, 31, 34, 36, 39, 42, 45, 48, 51, 53, 56, 59, 63, 66, 70, 73, 76, 79, 82, 85, 89, 92, 95, 98, 102, 105, 108, 111, 115, 118], "structure_before_relaxing_A": {"symbols": ["O", "O", "O", "O", "O", "O", "O", "O", "O", "O", "O", "O", "O", "O", "O", "O", "O", "O", "O", "O", "O", "O", "O", "O", "O", "O", "O", "O", "O", "O", "O", "O", "O", "Nb", "Nb", "Nb", "Nb", "Nb", "Nb", "Nb", "Nb", "Nb", "Nb", "Nb", "K", "K", "K", "K", "K", "K", "K", "K", "K", "K", "K", "O", "O", "O", "O", "O", "O", "O", "O", "O", "O", "O", "O", "O", "O", "O", "O", "O", "O", "O", "O", "O", "O", "O", "O", "O", "O", "O", "O", "O", "O", "O", "O", "O", "O", "O", "O", "O", "O", "O", "Sc", "Sc", "Sc", "Sc", "Sc", "Sc", "Sc", "Sc", "Sc", "Sc", "Sc", "Sc", "Sc", "La", "La", "La", "La", "La", "La", "La", "La", "La", "La", "La", "La", "La"], "cell": [[5.768, 0.0, 0.0], [0.0, 5.768, 0.0], [0.0, 0.0, 48.005326]], "positions": [[1.442002, 1.441998, 48.005284], [1.442002, 1.441998, 7.933158], [1.442002, 1.441998, 15.866358], [4.326002, 1.442002, 7.933242], [4.326002, 1.442002, 15.866442], [1.441998, 4.325998, 48.005284], [1.441998, 4.325998, 7.933158], [1.441998, 4.325998, 15.866358], [4.325998, 4.326002, 7.933242], [4.325998, 4.326002, 15.866442], [8e-05, 2.1e-05, 1.9833], [8e-05, 2.1e-05, 9.9165], [8e-05, 2.1e-05, 17.8497], [2.88392, 2.884021, 1.9833], [2.88392, 2.884021, 9.9165], [2.88392, 2.884021, 17.8497], [1.442002, 1.441998, 3.966642], [1.442002, 1.441998, 11.899842], [1.442002, 1.441998, 19.833042], [4.326002, 1.442002, 3.966558], [4.326002, 1.442002, 11.899758], [4.326002, 1.442002, 19.832958], [1.441998, 4.325998, 3.966642], [1.441998, 4.325998, 11.899842], [1.441998, 4.325998, 19.833042], [4.325998, 4.326002, 3.966558], [4.325998, 4.326002, 11.899758], [4.325998, 4.326002, 19.832958], [5.76792, 5.767979, 5.9499], [5.76792, 5.767979, 13.8831], [2.88408, 2.883979, 5.9499], [2.88408, 2.883979, 13.8831], [2.88408, 2.883979, 21.8163], [-0.0, -0.0, -0.0], [-0.0, -0.0, 7.9332], [-0.0, -0.0, 15.8664], [2.884, 2.884, 7.9332], [2.884, 2.884, 15.8664], [-0.0, -0.0, 3.9666], [-0.0, -0.0, 11.8998], [-0.0, -0.0, 19.833], [2.884, 2.884, 3.9666], [2.884, 2.884, 11.8998], [2.884, 2.884, 19.833], [2.883988, 4.3e-05, 1.9833], [2.883988, 4.3e-05, 9.9165], [2.883988, 4.3e-05, 17.8497], [1.2e-05, 2.884043, 1.9833], [1.2e-05, 2.884043, 9.9165], [1.2e-05, 2.884043, 17.8497], [2.884012, 5.767957, 5.9499], [2.884012, 5.767957, 13.8831], [5.767988, 2.883957, 5.9499], [5.767988, 2.883957, 13.8831], [5.767988, 2.883957, 21.8163], [1.189597, 1.702349, 23.409339], [1.189597, 1.702349, 31.467501], [1.189597, 1.702349, 39.525663], [4.073597, 1.181651, 24.252342], [4.073597, 1.181651, 32.310504], [4.073597, 1.181651, 40.368666], [4.073597, 1.181651, 0.421502], [1.694403, 4.586349, 23.409339], [1.694403, 4.586349, 31.467501], [1.694403, 4.586349, 39.525663], [4.578403, 4.065651, 24.252342], [4.578403, 4.065651, 32.310504], [4.578403, 4.065651, 40.368666], [4.578403, 4.065651, 0.421502], [0.573478, 0.183687, 25.845381], [0.573478, 0.183687, 33.903543], [0.573478, 0.183687, 41.961705], [2.310522, 3.067687, 25.845381], [2.310522, 3.067687, 33.903543], [2.310522, 3.067687, 41.961705], [1.189597, 1.702349, 28.281423], [1.189597, 1.702349, 36.339585], [1.189597, 1.702349, 44.397747], [4.073597, 1.181651, 27.438419], [4.073597, 1.181651, 35.496581], [4.073597, 1.181651, 43.554743], [1.694403, 4.586349, 28.281423], [1.694403, 4.586349, 36.339585], [1.694403, 4.586349, 44.397747], [4.578403, 4.065651, 27.438419], [4.578403, 4.065651, 35.496581], [4.578403, 4.065651, 43.554743], [5.194522, 5.584313, 21.8163], [5.194522, 5.584313, 29.874462], [5.194522, 5.584313, 37.932624], [5.194522, 5.584313, 45.990786], [3.457478, 2.700313, 29.874462], [3.457478, 2.700313, 37.932624], [3.457478, 2.700313, 45.990786], [-0.0, -0.0, 23.83084], [-0.0, -0.0, 31.889002], [-0.0, -0.0, 39.947164], [2.884, 2.884, 23.83084], [2.884, 2.884, 31.889002], [2.884, 2.884, 39.947164], [2.884, 2.884, -0.0], [-0.0, -0.0, 27.859921], [-0.0, -0.0, 35.918083], [-0.0, -0.0, 43.976245], [2.884, 2.884, 27.859921], [2.884, 2.884, 35.918083], [2.884, 2.884, 43.976245], [2.93648, 5.533016, 25.845381], [2.93648, 5.533016, 33.903543], [2.93648, 5.533016, 41.961705], [5.71552, 2.649016, 25.845381], [5.71552, 2.649016, 33.903543], [5.71552, 2.649016, 41.961705], [2.83152, 0.234984, 21.8163], [2.83152, 0.234984, 29.874462], [2.83152, 0.234984, 37.932624], [2.83152, 0.234984, 45.990786], [0.05248, 3.118984, 29.874462], [0.05248, 3.118984, 37.932624], [0.05248, 3.118984, 45.990786]]}, "structure_after_relaxing_A": {"symbols": ["O", "O", "O", "O", "O", "O", "O", "O", "O", "O", "O", "O", "O", "O", "O", "O", "O", "O", "O", "O", "O", "O", "O", "O", "O", "O", "O", "O", "O", "O", "O", "O", "O", "Nb", "Nb", "Nb", "Nb", "Nb", "Nb", "Nb", "Nb", "Nb", "Nb", "Nb", "K", "K", "K", "K", "K", "K", "K", "K", "K", "K", "K", "O", "O", "O", "O", "O", "O", "O", "O", "O", "O", "O", "O", "O", "O", "O", "O", "O", "O", "O", "O", "O", "O", "O", "O", "O", "O", "O", "O", "O", "O", "O", "O", "O", "O", "O", "O", "O", "O", "O", "Sc", "Sc", "Sc", "Sc", "Sc", "Sc", "Sc", "Sc", "Sc", "Sc", "Sc", "Sc", "Sc", "La", "La", "La", "La", "La", "La", "La", "La", "La", "La", "La", "La", "La"], "cell": [[5.768, 0.0, 0.0], [0.0, 5.768, 0.0], [0.0, 0.0, 48.005326]], "positions": [[1.337114, 1.456149, 47.576631], [1.442002, 1.441998, 7.933158], [1.398125, 1.421383, 15.850257], [4.326002, 1.442002, 7.933242], [4.288002, 1.473278, 15.888741], [1.455546, 4.444474, 47.568878], [1.441998, 4.325998, 7.933158], [1.404947, 4.35129, 15.846632], [4.325998, 4.326002, 7.933242], [4.279033, 4.303898, 15.891488], [0.130342, 0.002776, 1.935458], [8e-05, 2.1e-05, 9.9165], [0.035503, -0.026303, 17.850652], [2.743485, 2.886289, 2.057358], [2.88392, 2.884021, 9.9165], [2.775296, 2.85994, 17.846354], [1.408903, 1.407753, 4.013551], [1.442002, 1.441998, 11.899842], [1.444255, 1.374657, 19.994327], [4.313055, 1.461905, 3.930899], [4.326002, 1.442002, 11.899758], [4.322391, 1.411621, 19.717227], [1.408536, 4.363088, 4.014193], [1.441998, 4.325998, 11.899842], [1.516769, 4.36577, 19.992782], [4.311575, 4.313661, 3.93131], [4.325998, 4.326002, 11.899758], [4.307158, 4.320538, 19.732685], [5.729519, 5.768982, 5.95423], [5.76792, 5.767979, 13.8831], [2.873096, 2.884715, 5.967512], [2.88408, 2.883979, 13.8831], [3.119308, 2.746331, 21.708595], [-0.060361, 0.032033, 0.02066], [0.0, 0.0, 7.9332], [0.180734, 0.004657, 15.866036], [2.884, 2.884, 7.9332], [3.053176, 2.889618, 15.867594], [0.190372, 0.000998, 4.00853], [0.0, 0.0, 11.8998], [-0.036311, 0.179598, 19.844558], [3.074313, 2.886145, 3.932577], [2.884, 2.884, 11.8998], [2.911247, 3.086108, 19.831964], [2.938986, 0.003262, 2.006593], [2.883988, 4.3e-05, 9.9165], [2.916799, 0.054278, 17.816145], [0.048795, 2.888883, 1.998758], [1.2e-05, 2.884043, 9.9165], [0.053959, 2.934662, 17.83505], [2.937593, 5.768806, 5.97715], [2.884012, 5.767957, 13.8831], [5.811903, 2.884202, 5.979282], [5.767988, 2.883957, 13.8831], [5.792474, 3.00026, 21.879053], [1.385077, 1.551131, 23.555387], [1.189597, 1.702349, 31.467501], [1.191072, 1.700713, 39.525696], [4.15148, 1.19896, 24.117271], [4.073597, 1.181651, 32.310504], [4.076617, 1.187934, 40.375965], [4.334195, 1.358515, 0.018412], [1.832215, 4.647191, 23.505417], [1.694403, 4.586349, 31.467501], [1.690291, 4.58541, 39.524956], [4.571827, 4.112389, 24.288638], [4.578403, 4.065651, 32.310504], [4.571804, 4.072369, 40.379241], [4.44034, 4.308464, 0.014147], [0.564068, 0.152864, 25.8622], [0.573478, 0.183687, 33.903543], [0.566019, 0.184558, 41.952137], [2.330967, 3.074328, 25.852896], [2.310522, 3.067687, 33.903543], [2.311008, 3.069799, 41.952038], [1.20684, 1.699828, 28.279502], [1.189597, 1.702349, 36.339585], [1.133954, 1.743673, 44.354408], [4.095272, 1.196524, 27.409338], [4.073597, 1.181651, 35.496581], [4.036364, 1.142321, 43.594749], [1.70328, 4.584434, 28.291902], [1.694403, 4.586349, 36.339585], [1.744698, 4.635952, 44.348412], [4.598597, 4.058842, 27.44649], [4.578403, 4.065651, 35.496581], [4.614154, 4.025207, 43.612674], [5.418215, 5.722025, 21.733463], [5.194557, 5.588, 29.876454], [5.194522, 5.584313, 37.932624], [5.308895, 5.664172, 45.96681], [3.46547, 2.695898, 29.876621], [3.457478, 2.700313, 37.932624], [3.346461, 2.737815, 45.958975], [0.084064, -0.040402, 23.858994], [0.0, 0.0, 31.889002], [-0.003849, 0.000996, 39.939429], [2.879748, 2.898215, 23.866275], [2.884, 2.884, 31.889002], [2.883814, 2.884573, 39.94119], [2.888744, 2.933626, -0.006548], [0.007465, -0.000719, 27.861146], [0.0, 0.0, 35.918083], [0.021172, -0.01176, 43.952916], [2.900727, 2.895116, 27.862153], [2.884, 2.884, 35.918083], [2.853057, 2.873398, 43.964233], [2.956121, 5.561458, 25.806971], [2.93648, 5.533016, 33.903543], [2.930547, 5.526826, 41.960266], [5.731552, 2.652947, 25.828708], [5.71552, 2.649016, 33.903543], [5.713691, 2.642865, 41.964103], [2.871903, 0.265379, 21.981821], [2.831455, 0.237321, 29.872708], [2.83152, 0.234984, 37.932624], [2.865266, 0.178019, 45.988365], [0.060034, 3.11982, 29.863951], [0.05248, 3.118984, 37.932624], [-0.031414, 3.040251, 46.000073]]}}, "run_times": ["r²SCAN relaxation of a strained layer in the DFT code, 4 runs (20 atoms): 47 to 80 s each on 16 vCPUs (Intel Xeon).", "r²SCAN bands and permittivity of a strained layer in the DFT code (20 atoms): 342 s on 16 vCPUs (Intel Xeon).", "r²SCAN, HSE06, dielectric-dependent hybrid and spin–orbit levels of a strained layer in the DFT code, 2 runs (20 atoms): 93 to 246 s each on 16 vCPUs (AMD EPYC, Intel Xeon).", "r²SCAN bands and permittivity of a strained layer in the DFT code (20 atoms): 212 s on 16 vCPUs (Intel Xeon).", "r²SCAN relaxation of the superlattice (120 atoms): 368 s on 16 vCPUs (Intel Xeon)."]}